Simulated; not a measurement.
{"formula": "MgAu12Al6", "space_group": "R-3", "property": "relaxed structure and formation energy", "method": {"name": "r²SCAN", "program": "our DFT code", "known_error": "On alloys and other crystals with few anions or none in our tests, it missed measured formation enthalpies by 0.05 eV per atom and volumes by 1.5% on average. Its competing phases and elements may have used any of our builds. Put on one zero, their energies agreed within 0.13 meV per atom in nine of ten, but about one magnetic run in fifty ended in another state."}, "notes": ["The values with spin–orbit coupling rest on a further run, with no atom moved. All the others leave it out. In our tests on six compounds, our DFT code and VASP differed by 0.01 eV per atom on average in the coupling's effect on the formation energy.", "The hull is built from a list of measured and predicted phases of these elements, in the same method. Most of those were relaxed by a learned potential and then loosely by DFT, which in a few left the potential's cell as it was.", "In our tests the cohesive energies of 22 transition metals missed by 0.4 eV per atom on average, and a compound carries its elements' errors in proportion.", "The states at the Fermi level are averaged over about 0.1 eV.", "A label such as Au1 counts that element's sites, in the structure's order.", "The formation energy is relative to hcp Mg, fcc Au and fcc Al.", "Our list of phases has no other structure of this formula, so none was compared."], "structure": {"cell": {"a": 11.925, "c": 8.085}, "sites": [["Mg", "3a", 0, 0, 0], ["Au", "18f", 0.0168, 0.1467, 0.3504], ["Au", "18f", 0.062, 0.5015, 0.6848], ["Al", "18f", 0.0194, 0.7477, 0.2724]], "relaxed_in": "r²SCAN", "before_relaxation": {"source": "a calculated one from the Alexandria database", "space_group": "R-3", "cell": {"a": 12.2, "c": 7.736}, "sites": [["Mg", "3a", 0, 0, 0], ["Au", "18f", 0.0107, 0.1438, 0.3448], ["Au", "18f", 0.0628, 0.5012, 0.6788], ["Al", "18f", 0.0213, 0.7494, 0.2978]]}}, "values": {"formation_energy_eV_per_atom": -0.307, "energy_above_hull_meV_per_atom": 69, "cohesive_energy_eV_per_atom": 3.69, "band_gap_eV": 0.0, "states_at_fermi_level_per_eV_per_atom": 0.28, "unenhanced_sommerfeld_coefficient_mJ_per_K2_per_mol_of_atoms": 0.66, "density_g_per_cm3": 12.76, "volume_Å3_per_atom": 17.47, "magnetic_order": "none", "formation_energy_with_spin_orbit_eV_per_atom": -0.324, "band_gap_with_spin_orbit_eV": 0.0, "states_at_fermi_level_with_spin_orbit_per_eV_per_atom": 0.29, "dimensions_of_bonding": 3, "is_polar": false, "nearest_neighbours_Å": {"Au–Al": 2.51, "Mg–Au": 2.83}, "neighbours": {"Mg": "12 Au (6 at 2.83 and 6 at 3.28 Å) [distorted cuboctahedron]", "Au1": "3 Al (1 at 2.51, 1 at 2.69 and 1 at 3.06 Å), 6 Au at 2.81 to 3.00 Å and 1 Mg at 3.28 Å", "Au2": "4 Al at 2.64 to 2.73 Å, 5 Au at 2.81 to 3.33 Å and 1 Mg at 2.83 Å", "Al": "7 Au at 2.51 to 3.06 Å and 2 Al at 3.09 Å"}, "shortest_distances_of_other_pairs_Å": {"Mg–Al": 3.83}, "lowest_mixture_of_other_formulas": [{"formula": "Au7Al4", "space_group": "P2_1/m", "share_of_atoms": 0.772, "formation_energy_eV_per_atom": -0.349, "structure_is_from": "our own calculations"}, {"formula": "Mg2Au6Al", "space_group": "P4_2/mnm", "share_of_atoms": 0.158, "formation_energy_eV_per_atom": -0.443, "structure_is_from": "Alexandria"}, {"formula": "MgAu2Al", "space_group": "P6_3/mmc", "share_of_atoms": 0.07, "formation_energy_eV_per_atom": -0.532, "structure_is_by_analogy": true}], "energy_above_that_mixture_meV_per_atom": 69}, "notes_on_the_results": {"notes": ["DFT reaches this structure both by itself and after a learned potential has taken the relaxation's first steps. No distortion of lower symmetry was looked for, except any that an order of spins or orbitals brings, so the crystal may be unstable against one.", "No lower state came from starting with parallel spins."]}, "run_times": {"relaxation_and_ground_state": ["The learned potential PET-MAD, first guess at the structure, which DFT may not use (19 atoms): 21 s on 4 vCPUs (AMD EPYC).", "Our DFT code, r²SCAN single point, 2 runs (19 atoms, 3×3×3 k-mesh, spin-polarised): 23 s each on 4 vCPUs (Intel Xeon).", "Our DFT code, r²SCAN single point, 4 runs (19 atoms): from 7 s (5×5×5 k-mesh, light settings) to 21 s (7×7×7 k-mesh) on 16 vCPUs, summing to 51 s.", "Our DFT code, r²SCAN relaxation, 2 runs (19 atoms): 13 s (54 k-points, 5 steps) and 20 s (5×5×5 k-mesh, 6 steps) on 16 vCPUs (Intel Xeon).", "Our DFT code, r²SCAN single point with band energies (19 atoms, 162 k-points, bands at 149 k-points): 38 s on 16 vCPUs (Intel Xeon).", "Our DFT code, r²SCAN single point with density of states (19 atoms, 4×4×4 k-mesh, 8×8×8 k-mesh for the density of states): 9 s on 16 vCPUs (Intel Xeon).", "Our DFT code, r²SCAN+SOC single point with density of states (19 atoms, 4×4×4 k-mesh, 8×8×8 k-mesh for the density of states): 70 s on 16 vCPUs (Intel Xeon).", "Together these used 58 vCPU-minutes."]}}